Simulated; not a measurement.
{"formula": "Rb2AuHCl6", "space_group": "I4/mmm", "property": "Mössbauer parameters", "of": {"nucleus": "197Au"}, "method": {"name": "r²SCAN+rVV10", "program": "dft", "known_error": "Those of linear gold(I) were 11 to 38% too small, and those of square-planar gold(III) up to 1.9 mm/s off, most of all where the measured one is near zero."}, "notes": ["Spin–orbit coupling is left out, which can move the gradients at and beside Au. In our tests it moved some heavy elements' by next to nothing, and Bi's in Bi₂Se₃ by over half.", "The remaining notes are on the crystal's structure and ground state.", "In our tests on compounds of Rh, Ir, Pd, Pt or Au with oxygen or a halogen, the gap in r²SCAN+rVV10 was typically 30 to 50% narrower than HSE06's, which may itself be too wide."], "structure": {"cell": {"a": 7.421, "c": 9.385}, "sites": [["Rb", "4d", 0, 0.5, 0.25], ["Au", "2a", 0, 0, 0], ["H", "2b", 0, 0, 0.5], ["Cl", "4e", 0, 0, 0.3334], ["Cl", "8h", 0.2192, 0.2192, 0]], "relaxed_in": "r²SCAN+rVV10", "starting_structure": "a calculated one from the Alexandria database"}, "values": {"sites": {"Au": {"isomer_shift_mm_per_s": null, "quadrupole_splitting_mm_per_s": -0.38, "Vzz_1e21_V_per_m2": -3.62, "asymmetry": 0, "Vzz_axis": "along c"}}}, "ground_state": {"method": "r²SCAN+rVV10", "program": "dft", "energy_above_hull_meV_per_atom": 6, "magnetic_order": "none"}, "notes_on_the_results": {"notes": ["The parameters are for atoms at rest. Velocities are for the γ ray of 77.3 keV. The splitting has the sign of eQVzz, for the ground level's tabulated quadrupole moment Q of +547 mb (Stone, IAEA, INDC(NDS)-0833, 2021).", "At Au the isomer shift comes out as +0.35 mm/s.", "By Löwdin's projections in the DFT code, Au's d orbitals hold 9.25 electrons, and dxy + dx²−y² − (dxz + dyz)/2 − dz² is −0.59, with z along the axis of Vzz. These counts move charge from anions to cations, so they compare only between sites with like neighbours, and to about 0.03 electron. A positive imbalance makes Vzz more positive, but uneven p orbitals, which aren't counted, often outweigh it.", "The isomer shift is against a source in Pt, from the density at the nucleus by a straight line that is fitted to the measured shifts of 12 sites. It misses those by nearly a fifth of their range, so the shift isn't given as a value."]}, "run_times": {"this_property": ["r²SCAN+rVV10 single point with electric field gradients (10 atoms, 144 k-points): 20 s on 4 vCPUs (Intel Xeon).", "r²SCAN+rVV10 single point (10 atoms, 144 k-points): 32 s on 4 vCPUs (Intel Xeon).", "Together these used 3.5 vCPU-minutes."]}}